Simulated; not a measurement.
{"material": "amorphous P₀.₈Y₀.₂O₂.₃ on 3C-SiC", "family": "amorphous insulators on silicon, germanium and other cubic channels", "design": {"channel": "3C-SiC", "host": "P", "guest": "Y", "share": 0.2, "nitrogen": 0}, "what": "one periodic stack of amorphous P₀.₈Y₀.₂O₂.₃ and 3C-SiC(001), with two interfaces", "formula": "Y5C60O80P21Si70", "method": "A stack is periodic, with two abrupt interfaces on 3C-SiC(001), and has no native oxide, interlayer, hydrogen or fixed charge. Both of the channel's faces end in Si. The insulator has just enough extra anions to take the electrons of the faces' cut bonds. The insulator was melted and quenched between the faces by the learned potential PET-MAD, with every mass set to 25 u, under restraints that keep the channel whole, its back bonds free of anions, the anions apart and the film unpolarised. Then r²SCAN relaxed it for up to about eight steps at one k-point, with the channel's inner planes held, and lined up the two sides by the potentials at their atoms. The insulator's edges are medians over 6 cells of the glass alone, which PET-MAD quenched and r²SCAN relaxed. They are from PBE0 with 1/ε∞ of exact exchange, in one snapshot of PET-MAD's zero-point and 300 K vibrations. The channel's edges are HSE06's at r²SCAN's lattice, with the valence edge raised as spin–orbit coupling raises r²SCAN's. The code is our DFT code, but for the channel's lattice and spin–orbit shift and the glass's ε∞, which are VASP's.", "check_against_measurements": {"summary": "This method failed its check, against internal photoemission from one group on 12 channels and photoemission from seven groups on silicon. Between channels, a change in the insulator's conduction edge over the channel's valence edge was 0.68 eV off (root mean square), where 0.5 was allowed and predicting no change gives 0.70. A change of insulator was 0.69 eV off for electrons, against 0.64, and 0.87 for holes, against 0.92. Without silica, both were about twice as far off as predicting no change. Against internal photoemission, the conduction edges of insulators other than silica lay 0.5 eV too low on silicon, on average, and 0.5 eV too high on germanium. Barriers for holes were 0.7 eV too high on average, and Al₂O₃'s and HfO₂'s on silicon 0.9 to 2.3 eV too high. Nine of the alloy channels weren't compared, SiGe among them. The channel's gap, which the barrier for electrons subtracts, is unchecked, as are the density, the permittivity and the bonds.", "properties": {}}, "caveats": ["The potential feels no long-range field, and it sets where the ions near the interface end up, and so the interface's dipole. Melting eight pairs again in r²SCAN moved their mean barriers by up to 0.7 eV, and the standard errors leave that out.", "A stack has a gap if r²SCAN gives it over 0.3 eV at its one k-point. The others are averaged in, and the mean is unsound if they are the majority.", "By our own rule, a cell is partly crystallised if its cations' strongest Bragg peak is over half a perfect crystal's. Glassy ones have 0.15 to 0.4 of it, and some lie between.", "The hybrid's gaps of these glasses can miss those of real films by about 2 eV either way. Silica's is 9.9 eV against a measured 8.9 (Afanas'ev and Stesmans, 2000)."], "this_stack": {"electron_barrier_ev": 4.941, "hole_barrier_ev": 2.111, "r2scan_gap_at_one_k_point_ev": 0.083}, "mean_of_all_stacks": {"electron_barrier_ev": 3.968, "hole_barrier_ev": 3.085, "percent_with_a_gap": 80.0}, "partly_crystallised": false, "strongest_bragg_peak_of_the_cations": 0.26, "mean_atom_of_the_channel_faces": {"bonds_to_insulator_anions": 2.05, "bonds_to_insulator_cations": 0.0, "bonds_along_the_face": 0.0, "share_with_under_four_bonds": 0.0}, "largest_force_left_ev_angstrom": 0.089, "quench_ps": 13.8, "structure_from_learned_potential": {"lattice_angstrom": [[8.708, 4.354, 0.0], [-4.354, 8.708, 0.0], [0.0, 0.0, 33.317]], "sites_fractional": [["Si", 0.9632, 0.9945, 0.3935], ["Si", 0.337, 0.1052, 0.3935], ["Si", 0.2037, 0.401, 0.3912], ["Si", 0.501, 0.5005, 0.3905], ["Si", 0.3942, 0.7986, 0.3901], ["Si", 0.682, 0.8945, 0.3888], ["Si", 0.6179, 0.2058, 0.3889], ["Si", 0.906, 0.3028, 0.3907], ["Si", 0.7968, 0.5995, 0.3904], ["Si", 0.097, 0.6993, 0.3922], ["C", 0.2554, 0.2456, 0.3615], ["C", 0.3523, 0.9529, 0.3592], ["C", 0.4481, 0.6495, 0.3587], ["C", 0.5545, 0.3526, 0.3582], ["C", 0.6498, 0.0502, 0.3573], ["C", 0.7446, 0.7477, 0.3581], ["C", 0.8513, 0.4505, 0.3589], ["C", 0.948, 0.1477, 0.3595], ["C", 0.0456, 0.8542, 0.3618], ["C", 0.15, 0.5506, 0.3595], ["Si", 0.1021, 0.1965, 0.3279], ["Si", 0.1977, 0.9035, 0.3279], ["Si", 0.2988, 0.5999, 0.3265], ["Si", 0.4025, 0.2999, 0.3267], ["Si", 0.4999, 0.0006, 0.3255], ["Si", 0.5973, 0.6984, 0.3259], ["Si", 0.7024, 0.4015, 0.326], ["Si", 0.8003, 0.0997, 0.3257], ["Si", 0.8977, 0.7999, 0.3269], ["Si", 0.0008, 0.5004, 0.3266], ["C", 0.15, 0.05, 0.294], ["C", 0.45, 0.15, 0.294], ["C", 0.35, 0.45, 0.294], ["C", 0.65, 0.55, 0.294], ["C", 0.55, 0.85, 0.294], ["C", 0.85, 0.95, 0.294], ["C", 0.75, 0.25, 0.294], ["C", 0.05, 0.35, 0.294], ["C", 0.95, 0.65, 0.294], ["C", 0.25, 0.75, 0.294], ["Si", 0.0, 0.0, 0.2614], ["Si", 0.3, 0.1, 0.2614], ["Si", 0.2, 0.4, 0.2614], ["Si", 0.5, 0.5, 0.2614], ["Si", 0.4, 0.8, 0.2614], ["Si", 0.7, 0.9, 0.2614], ["Si", 0.6, 0.2, 0.2614], ["Si", 0.9, 0.3, 0.2614], ["Si", 0.8, 0.6, 0.2614], ["Si", 0.1, 0.7, 0.2614], ["C", 0.25, 0.25, 0.2287], ["C", 0.35, 0.95, 0.2287], ["C", 0.45, 0.65, 0.2287], ["C", 0.55, 0.35, 0.2287], ["C", 0.65, 0.05, 0.2287], ["C", 0.75, 0.75, 0.2287], ["C", 0.85, 0.45, 0.2287], ["C", 0.95, 0.15, 0.2287], ["C", 0.05, 0.85, 0.2287], ["C", 0.15, 0.55, 0.2287], ["Si", 0.1, 0.2, 0.196], ["Si", 0.2, 0.9, 0.196], ["Si", 0.3, 0.6, 0.196], ["Si", 0.4, 0.3, 0.196], ["Si", 0.5, 1.0, 0.196], ["Si", 0.6, 0.7, 0.196], ["Si", 0.7, 0.4, 0.196], ["Si", 0.8, 0.1, 0.196], ["Si", 0.9, 0.8, 0.196], ["Si", 1.0, 0.5, 0.196], ["C", 0.15, 0.05, 0.1634], ["C", 0.45, 0.15, 0.1634], ["C", 0.35, 0.45, 0.1634], ["C", 0.65, 0.55, 0.1634], ["C", 0.55, 0.85, 0.1634], ["C", 0.85, 0.95, 0.1634], ["C", 0.75, 0.25, 0.1634], ["C", 0.05, 0.35, 0.1634], ["C", 0.95, 0.65, 0.1634], ["C", 0.25, 0.75, 0.1634], ["Si", 0.0, 0.0, 0.1307], ["Si", 0.3, 0.1, 0.1307], ["Si", 0.2, 0.4, 0.1307], ["Si", 0.5, 0.5, 0.1307], ["Si", 0.4, 0.8, 0.1307], ["Si", 0.7, 0.9, 0.1307], ["Si", 0.6, 0.2, 0.1307], ["Si", 0.9, 0.3, 0.1307], ["Si", 0.8, 0.6, 0.1307], ["Si", 0.1, 0.7, 0.1307], ["C", 0.25, 0.25, 0.098], ["C", 0.35, 0.95, 0.098], ["C", 0.45, 0.65, 0.098], ["C", 0.55, 0.35, 0.098], ["C", 0.65, 0.05, 0.098], ["C", 0.75, 0.75, 0.098], ["C", 0.85, 0.45, 0.098], ["C", 0.95, 0.15, 0.098], ["C", 0.05, 0.85, 0.098], ["C", 0.15, 0.55, 0.098], ["Si", 0.1012, 0.2007, 0.0623], ["Si", 0.2002, 0.9011, 0.0648], ["Si", 0.3013, 0.5965, 0.0662], ["Si", 0.3986, 0.2942, 0.0618], ["Si", 0.4985, 0.0021, 0.0628], ["Si", 0.6, 0.6973, 0.0665], ["Si", 0.7002, 0.3978, 0.0644], ["Si", 0.8021, 0.1022, 0.0638], ["Si", 0.8989, 0.802, 0.0668], ["Si", 0.001, 0.5019, 0.066], ["C", 0.1463, 0.0461, 0.0286], ["C", 0.4485, 0.1471, 0.0259], ["C", 0.3498, 0.4512, 0.0325], ["C", 0.6488, 0.5502, 0.0338], ["C", 0.5505, 0.8424, 0.0347], ["C", 0.8488, 0.9466, 0.0336], ["C", 0.7579, 0.2523, 0.0289], ["C", 0.0563, 0.3601, 0.0314], ["C", 0.9476, 0.6539, 0.0355], ["C", 0.252, 0.7462, 0.0352], ["Si", 0.9961, 0.9732, 0.9979], ["Si", 0.2992, 0.064, 0.99], ["Si", 0.2031, 0.4254, 0.9957], ["Si", 0.5012, 0.4943, 0.0005], ["Si", 0.4058, 0.7807, 0.0026], ["Si", 0.6961, 0.8954, 0.0022], ["Si", 0.6185, 0.2001, 0.9897], ["Si", 0.9022, 0.3399, 0.9993], ["Si", 0.7954, 0.6141, 0.0032], ["Si", 0.0995, 0.7011, 0.0045], ["O", 0.6929, 0.0144, 0.589], ["O", 0.4117, 0.0725, 0.6028], ["P", 0.2346, 0.9048, 0.764], ["P", 0.2548, 0.5931, 0.6447], ["O", 0.32, 0.892, 0.5549], ["P", 0.0389, 0.5133, 0.7047], ["O", 0.2541, 0.3537, 0.9566], ["O", 0.9745, 0.1764, 0.7213], ["O", 0.2533, 0.3966, 0.5213], ["O", 0.73, 0.2138, 0.9432], ["O", 0.1086, 0.5674, 0.6594], ["O", 0.0045, 0.5629, 0.5422], ["O", 0.2536, 0.6191, 0.6006], ["O", 0.9441, 0.6516, 0.4118], ["Y", 0.5854, 0.1008, 0.6448], ["O", 0.5526, 0.3572, 0.9762], ["O", 0.8187, 0.9397, 0.4136], ["O", 0.9306, 0.8259, 0.5615], ["O", 0.6815, 0.5958, 0.7899], ["O", 0.8448, 0.4806, 0.9777], ["O", 0.1052, 0.9804, 0.7453], ["P", 0.7069, 0.5547, 0.8331], ["O", 0.7865, 0.4565, 0.602], ["P", 0.677, 0.0477, 0.5455], ["P", 0.2861, 0.1706, 0.7998], ["O", 0.8554, 0.5903, 0.85], ["O", 0.6888, 0.7147, 0.5544], ["O", 0.2938, 0.1469, 0.5404], ["P", 0.8537, 0.2703, 0.7029], ["O", 0.6011, 0.475, 0.6568], ["P", 0.275, 0.554, 0.8506], ["O", 0.9653, 0.4024, 0.8081], ["O", 0.8551, 0.711, 0.496], ["O", 0.3307, 0.0287, 0.7784], ["O", 0.7551, 0.3128, 0.7355], ["P", 0.3307, 0.8692, 0.6787], ["Y", 0.168, 0.2516, 0.9031], ["O", 0.9361, 0.1533, 0.8943], ["O", 0.2485, 0.1514, 0.8427], ["O", 0.248, 0.7508, 0.4125], ["O", 0.7599, 0.2521, 0.413], ["O", 0.601, 0.6479, 0.8592], ["P", 0.9863, 0.4812, 0.8448], ["P", 0.0248, 0.1134, 0.7621], ["O", 0.74, 0.1764, 0.5297], ["O", 0.4538, 0.6403, 0.978], ["P", 0.8756, 0.1625, 0.9348], ["O", 0.0548, 0.3499, 0.412], ["P", 0.4701, 0.415, 0.6816], ["O", 0.0558, 0.2497, 0.549], ["O", 0.155, 0.1974, 0.4816], ["O", 0.2123, 0.9331, 0.6597], ["Y", 0.8576, 0.3663, 0.5437], ["P", 0.4617, 0.7133, 0.8373], ["P", 0.6388, 0.4321, 0.6123], ["O", 0.9521, 0.6269, 0.7178], ["O", 0.5884, 0.2905, 0.6036], ["O", 0.637, 0.028, 0.9788], ["P", 0.9756, 0.5885, 0.4974], ["O", 0.9088, 0.4611, 0.4806], ["O", 0.748, 0.7535, 0.9785], ["O", 0.4764, 0.4842, 0.7212], ["O", 0.1241, 0.5863, 0.8381], ["O", 0.6487, 0.5506, 0.4128], ["O", 0.0281, 0.0543, 0.4351], ["O", 0.6617, 0.4816, 0.523], ["O", 0.1407, 0.571, 0.978], ["O", 0.4755, 0.9221, 0.6735], ["O", 0.6673, 0.406, 0.8377], ["P", 0.1508, 0.0465, 0.4651], ["O", 0.7384, 0.9259, 0.5177], ["O", 0.9212, 0.0841, 0.792], ["O", 0.9708, 0.2637, 0.9602], ["O", 0.3531, 0.4504, 0.4129], ["O", 0.314, 0.8475, 0.7269], ["O", 0.0549, 0.8322, 0.9779], ["O", 0.9079, 0.0267, 0.9587], ["O", 0.9351, 0.3923, 0.684], ["O", 0.148, 0.9318, 0.493], ["O", 0.5183, 0.041, 0.5334], ["O", 0.2928, 0.4207, 0.8707], ["O", 0.5398, 0.8481, 0.413], ["P", 0.5833, 0.5918, 0.5439], ["Y", 0.5874, 0.3897, 0.7733], ["O", 0.3997, 0.2674, 0.7892], ["O", 0.5466, 0.5425, 0.5883], ["O", 0.3625, 0.9117, 0.9765], ["O", 0.3438, 0.4596, 0.6539], ["Y", 0.228, 0.6878, 0.5383], ["P", 0.3813, 0.0304, 0.5612], ["P", 0.1886, 0.2609, 0.5264], ["O", 0.3387, 0.7046, 0.6678], ["O", 0.2735, 0.0415, 0.4348], ["O", 0.3867, 0.573, 0.8149], ["O", 0.3407, 0.6848, 0.8726], ["P", 0.8156, 0.7945, 0.5352], ["O", 0.2323, 0.1019, 0.9481], ["O", 0.0132, 0.4215, 0.8852], ["O", 0.4545, 0.6471, 0.5257], ["O", 0.481, 0.1609, 0.4138], ["O", 0.105, 0.6473, 0.4791], ["O", 0.7854, 0.1879, 0.6703], ["O", 0.1519, 0.2079, 0.7742], ["O", 0.1529, 0.4439, 0.7251], ["O", 0.2105, 0.8044, 0.7953], ["O", 0.476, 0.2616, 0.6814]]}, "structure_after_r2scan": {"lattice_angstrom": [[8.708, 4.354, 0.0], [-4.354, 8.708, 0.0], [0.0, 0.0, 33.317]], "sites_fractional": [["Si", 0.9648, 0.9979, 0.3943], ["Si", 0.3371, 0.1057, 0.3937], ["Si", 0.2043, 0.4015, 0.3913], ["Si", 0.5018, 0.5006, 0.3909], ["Si", 0.3952, 0.7988, 0.3906], ["Si", 0.684, 0.8953, 0.3894], ["Si", 0.6179, 0.2059, 0.3892], ["Si", 0.9064, 0.3031, 0.3909], ["Si", 0.7983, 0.5999, 0.391], ["Si", 0.0974, 0.7001, 0.3921], ["C", 0.2556, 0.2459, 0.3617], ["C", 0.3525, 0.953, 0.3597], ["C", 0.4488, 0.6497, 0.3591], ["C", 0.5548, 0.3527, 0.3585], ["C", 0.6506, 0.0503, 0.3577], ["C", 0.7458, 0.7481, 0.3587], ["C", 0.8517, 0.4512, 0.3591], ["C", 0.9484, 0.1486, 0.3597], ["C", 0.046, 0.8559, 0.3623], ["C", 0.1504, 0.5511, 0.3596], ["Si", 0.1022, 0.1969, 0.3281], ["Si", 0.1983, 0.9037, 0.3282], ["Si", 0.2994, 0.6002, 0.3268], ["Si", 0.4027, 0.3, 0.327], ["Si", 0.5004, 0.0007, 0.326], ["Si", 0.5982, 0.6987, 0.3263], ["Si", 0.7025, 0.4018, 0.3263], ["Si", 0.8006, 0.0998, 0.326], ["Si", 0.8983, 0.8007, 0.3274], ["Si", 0.0011, 0.5006, 0.3269], ["C", 0.15, 0.05, 0.294], ["C", 0.45, 0.15, 0.294], ["C", 0.35, 0.45, 0.294], ["C", 0.65, 0.55, 0.294], ["C", 0.55, 0.85, 0.294], ["C", 0.85, 0.95, 0.294], ["C", 0.75, 0.25, 0.294], ["C", 0.05, 0.35, 0.294], ["C", 0.95, 0.65, 0.294], ["C", 0.25, 0.75, 0.294], ["Si", 0.0, 0.0, 0.2614], ["Si", 0.3, 0.1, 0.2614], ["Si", 0.2, 0.4, 0.2614], ["Si", 0.5, 0.5, 0.2614], ["Si", 0.4, 0.8, 0.2614], ["Si", 0.7, 0.9, 0.2614], ["Si", 0.6, 0.2, 0.2614], ["Si", 0.9, 0.3, 0.2614], ["Si", 0.8, 0.6, 0.2614], ["Si", 0.1, 0.7, 0.2614], ["C", 0.25, 0.25, 0.2287], ["C", 0.35, 0.95, 0.2287], ["C", 0.45, 0.65, 0.2287], ["C", 0.55, 0.35, 0.2287], ["C", 0.65, 0.05, 0.2287], ["C", 0.75, 0.75, 0.2287], ["C", 0.85, 0.45, 0.2287], ["C", 0.95, 0.15, 0.2287], ["C", 0.05, 0.85, 0.2287], ["C", 0.15, 0.55, 0.2287], ["Si", 0.1, 0.2, 0.196], ["Si", 0.2, 0.9, 0.196], ["Si", 0.3, 0.6, 0.196], ["Si", 0.4, 0.3, 0.196], ["Si", 0.5, 1.0, 0.196], ["Si", 0.6, 0.7, 0.196], ["Si", 0.7, 0.4, 0.196], ["Si", 0.8, 0.1, 0.196], ["Si", 0.9, 0.8, 0.196], ["Si", 1.0, 0.5, 0.196], ["C", 0.15, 0.05, 0.1634], ["C", 0.45, 0.15, 0.1634], ["C", 0.35, 0.45, 0.1634], ["C", 0.65, 0.55, 0.1634], ["C", 0.55, 0.85, 0.1634], ["C", 0.85, 0.95, 0.1634], ["C", 0.75, 0.25, 0.1634], ["C", 0.05, 0.35, 0.1634], ["C", 0.95, 0.65, 0.1634], ["C", 0.25, 0.75, 0.1634], ["Si", 0.0, 0.0, 0.1307], ["Si", 0.3, 0.1, 0.1307], ["Si", 0.2, 0.4, 0.1307], ["Si", 0.5, 0.5, 0.1307], ["Si", 0.4, 0.8, 0.1307], ["Si", 0.7, 0.9, 0.1307], ["Si", 0.6, 0.2, 0.1307], ["Si", 0.9, 0.3, 0.1307], ["Si", 0.8, 0.6, 0.1307], ["Si", 0.1, 0.7, 0.1307], ["C", 0.25, 0.25, 0.098], ["C", 0.35, 0.95, 0.098], ["C", 0.45, 0.65, 0.098], ["C", 0.55, 0.35, 0.098], ["C", 0.65, 0.05, 0.098], ["C", 0.75, 0.75, 0.098], ["C", 0.85, 0.45, 0.098], ["C", 0.95, 0.15, 0.098], ["C", 0.05, 0.85, 0.098], ["C", 0.15, 0.55, 0.098], ["Si", 0.1006, 0.2012, 0.0631], ["Si", 0.1999, 0.8991, 0.0653], ["Si", 0.3013, 0.5981, 0.0665], ["Si", 0.3962, 0.2989, 0.0636], ["Si", 0.4972, 0.9962, 0.0644], ["Si", 0.6001, 0.6973, 0.0666], ["Si", 0.7017, 0.3998, 0.0643], ["Si", 0.8034, 0.1027, 0.0638], ["Si", 0.8992, 0.8017, 0.0669], ["Si", 0.0013, 0.5032, 0.0664], ["C", 0.1442, 0.0454, 0.0298], ["C", 0.4125, 0.1347, 0.0317], ["C", 0.3523, 0.4518, 0.0334], ["C", 0.6499, 0.5507, 0.0333], ["C", 0.5494, 0.8433, 0.0345], ["C", 0.8492, 0.9483, 0.0335], ["C", 0.765, 0.2554, 0.0283], ["C", 0.0604, 0.3609, 0.0323], ["C", 0.948, 0.6544, 0.0352], ["C", 0.2522, 0.7464, 0.0349], ["Si", 0.9959, 0.972, 0.9979], ["Si", 0.2906, 0.0586, 0.9891], ["Si", 0.207, 0.4238, 0.9975], ["Si", 0.5019, 0.4936, 0.0015], ["Si", 0.4051, 0.7799, 0.0026], ["Si", 0.6946, 0.9006, 0.0034], ["Si", 0.6572, 0.2154, 0.983], ["Si", 0.9114, 0.3445, 0.0001], ["Si", 0.7962, 0.6168, 0.003], ["Si", 0.1005, 0.6992, 0.0045], ["O", 0.6743, 0.9998, 0.5975], ["O", 0.3917, 0.0321, 0.6105], ["P", 0.2349, 0.9104, 0.7761], ["P", 0.2447, 0.5833, 0.6546], ["O", 0.2939, 0.8683, 0.5586], ["P", 0.0226, 0.5024, 0.7107], ["O", 0.2632, 0.3437, 0.9604], ["O", 0.9692, 0.1651, 0.7291], ["O", 0.2465, 0.3829, 0.5337], ["O", 0.7425, 0.2156, 0.9389], ["O", 0.0954, 0.5568, 0.6674], ["O", 0.9911, 0.5435, 0.5489], ["O", 0.2486, 0.6092, 0.6107], ["O", 0.9463, 0.651, 0.4129], ["Y", 0.5636, 0.0823, 0.6525], ["O", 0.5512, 0.3465, 0.9786], ["O", 0.8206, 0.9411, 0.4143], ["O", 0.9137, 0.8095, 0.5726], ["O", 0.6886, 0.6057, 0.7983], ["O", 0.8462, 0.4811, 0.978], ["O", 0.0982, 0.9778, 0.7593], ["P", 0.7131, 0.5643, 0.8414], ["O", 0.7665, 0.4134, 0.6047], ["P", 0.6568, 0.0295, 0.5538], ["P", 0.2922, 0.1814, 0.8033], ["O", 0.8615, 0.6007, 0.8589], ["O", 0.6794, 0.6926, 0.5618], ["O", 0.2777, 0.1292, 0.5497], ["P", 0.846, 0.2571, 0.7109], ["O", 0.591, 0.457, 0.6605], ["P", 0.2832, 0.5729, 0.8597], ["O", 0.9842, 0.4233, 0.8155], ["O", 0.8492, 0.7026, 0.5043], ["O", 0.3356, 0.0392, 0.7823], ["O", 0.758, 0.3093, 0.745], ["P", 0.3116, 0.8593, 0.6914], ["Y", 0.1776, 0.2592, 0.904], ["O", 0.9546, 0.1529, 0.8938], ["O", 0.2593, 0.1617, 0.8467], ["O", 0.2481, 0.7506, 0.4128], ["O", 0.7602, 0.2526, 0.4133], ["O", 0.6085, 0.6554, 0.8679], ["P", 0.9955, 0.4975, 0.8533], ["P", 0.0236, 0.119, 0.7715], ["O", 0.7152, 0.16, 0.5376], ["O", 0.454, 0.6382, 0.9787], ["P", 0.8929, 0.1628, 0.9337], ["O", 0.0552, 0.3511, 0.4123], ["P", 0.4668, 0.4047, 0.6888], ["O", 0.04, 0.2302, 0.5498], ["O", 0.1668, 0.1984, 0.4854], ["O", 0.1902, 0.9246, 0.6748], ["Y", 0.8452, 0.3457, 0.5442], ["P", 0.4716, 0.7303, 0.8468], ["P", 0.6183, 0.4034, 0.616], ["O", 0.9286, 0.6109, 0.7241], ["O", 0.5523, 0.2665, 0.6111], ["O", 0.6298, 0.0467, 0.984], ["P", 0.9672, 0.5795, 0.5044], ["O", 0.9021, 0.4566, 0.4846], ["O", 0.7463, 0.7588, 0.9793], ["O", 0.4846, 0.481, 0.7272], ["O", 0.1299, 0.6079, 0.8508], ["O", 0.6496, 0.5506, 0.4132], ["O", 0.0284, 0.0663, 0.4356], ["O", 0.6533, 0.4661, 0.5261], ["O", 0.1441, 0.5676, 0.9787], ["O", 0.4552, 0.9137, 0.6859], ["O", 0.6761, 0.4149, 0.8458], ["P", 0.1506, 0.0506, 0.4657], ["O", 0.7248, 0.9094, 0.527], ["O", 0.9232, 0.1076, 0.8032], ["O", 0.9766, 0.264, 0.961], ["O", 0.3534, 0.451, 0.4133], ["O", 0.2987, 0.8326, 0.7399], ["O", 0.0553, 0.8315, 0.9782], ["O", 0.9062, 0.0285, 0.9588], ["O", 0.9294, 0.3765, 0.6904], ["O", 0.1402, 0.9357, 0.4932], ["O", 0.4995, 0.0152, 0.5412], ["O", 0.3017, 0.4356, 0.8777], ["O", 0.5412, 0.8482, 0.4133], ["P", 0.5759, 0.573, 0.5484], ["Y", 0.5955, 0.3999, 0.7805], ["O", 0.4039, 0.2802, 0.7931], ["O", 0.5328, 0.5163, 0.5916], ["O", 0.364, 0.9121, 0.9762], ["O", 0.3321, 0.4505, 0.6648], ["Y", 0.2257, 0.6477, 0.5458], ["P", 0.3598, 0.0027, 0.5678], ["P", 0.1812, 0.2453, 0.5323], ["O", 0.32, 0.6953, 0.6796], ["O", 0.2727, 0.0456, 0.4355], ["O", 0.3903, 0.595, 0.8233], ["O", 0.3534, 0.6979, 0.8831], ["P", 0.805, 0.7797, 0.5441], ["O", 0.2153, 0.0954, 0.9487], ["O", 0.0181, 0.429, 0.893], ["O", 0.4482, 0.6314, 0.5305], ["O", 0.4813, 0.1609, 0.4141], ["O", 0.0992, 0.6391, 0.4883], ["O", 0.7691, 0.1749, 0.6804], ["O", 0.1545, 0.2146, 0.7793], ["O", 0.137, 0.4449, 0.7342], ["O", 0.2211, 0.829, 0.8123], ["O", 0.4668, 0.2516, 0.6907]]}, "definitions": "The barrier for holes is the channel's valence edge less the insulator's, and that for electrons is the insulator's conduction edge less the channel's. By our own rule, the glass's valence edge passes over one filled level for every 20 anions, which in oxides usually puts it 0.2 to 0.7 eV under the highest, and with nitrogen can put it further. Its conduction edge passes over up to as many empty levels that are spread over fewer than ten atoms.", "run_times": ["r²SCAN and HSE06 on the channel's crystal in our DFT code (8 atoms): 9 s on 16 vCPUs (AMD EPYC).", "melt, quench and vibrations of the glass with PET-MAD, 6 runs (112 atoms): 2,803 to 3,543 s each on 4 vCPUs (AMD EPYC).", "r²SCAN relaxation of the glass in our DFT code, 6 runs (112 atoms): 217 to 678 s each on 16 vCPUs (AMD EPYC).", "levels of the glass in our DFT code, once with HSE06 and twice with dielectric-dependent PBE0, 6 runs (112 atoms): 293 to 518 s each on 16 vCPUs (AMD EPYC, Intel Xeon).", "melt and quench of the insulator on the channel with PET-MAD, 10 runs (236 atoms): 594 to 3,563 s each on 16 vCPUs (AMD EPYC, Intel Xeon).", "r²SCAN relaxation of the stack in our DFT code, 10 runs (236 atoms): 132 to 321 s each on 16 vCPUs (AMD EPYC)."]}